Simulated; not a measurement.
{"formula": "Ba3Ce2PaP6", "space_group": "C2/m", "property": "relaxed structure and formation energy", "method": {"name": "r²SCAN+rVV10", "program": "dft", "known_error": "On compounds of Pa to Cm in our tests, with or without rVV10, it missed over 50 measured formation enthalpies by 0.07 to 0.08 eV per atom and 147 volumes by 2.2% on average. Its competing phases and elements may have used any of our builds. Put on one zero, their energies agreed within 0.13 meV per atom in nine of ten, but about one magnetic run in fifty ended in another state."}, "notes": ["A learned potential took the relaxation's first steps, and DFT finished it. No distortion of lower symmetry was looked for, except any that an order of spins or orbitals brings, so the crystal may be unstable against one.", "The values with spin–orbit coupling rest on a further run, with no atom moved and the spins started along c. All the others leave it out. With Pa to Cm we haven't tested the coupling's effect on the formation energy against measurement, and it can differ much between functionals and between programs.", "The hull is built from a list of measured and predicted phases of these elements, in the same method. Most of those were relaxed by a learned potential and then loosely by DFT, which in a few left the potential's cell as it was.", "In our tests the cohesive energies of Th to Cm missed by up to 1 eV per atom.", "The states at the Fermi level are averaged over about 0.1 eV.", "A label such as Ba1 counts that element's sites, in the structure's order.", "Our list of phases has no other structure of this formula, so none was compared.", "Few compounds of Pa have been made, so a missing competing phase is likelier than usual.", "r²SCAN leaves the 4f electron of trivalent Ce at the Fermi level, which can make an insulator a metal. A partly filled 4f shell has several states in r²SCAN, and a calculation can end in one that is up to 0.1 eV per atom above the lowest.", "Protactinium has no stable isotope, so this crystal is radioactive.", "r²SCAN+rVV10 can give a metal moments that are too large, or that the real one lacks, and can choose the wrong order.", "The moment on Ce is the spin alone, without the orbital moment, which opposes the spin and is usually larger."], "caution": "Some of these results are doubtful; see the notes after them.", "values": {"formation_energy_eV_per_atom": -1.47, "energy_above_hull_meV_per_atom": 0, "cohesive_energy_eV_per_atom": 5.1, "band_gap_eV": 0.0, "states_at_fermi_level_per_eV_per_atom": 0.89, "unenhanced_sommerfeld_coefficient_mJ_per_K2_per_mol_of_atoms": 2.1, "density_g_per_cm3": 5.34, "volume_Å3_per_atom": 28.73, "magnetic_order": "ferromagnetic", "kind_of_order_is_decided_in_this_method": false, "net_moment_μB_per_formula_unit": 1.0, "formation_energy_with_spin_orbit_eV_per_atom": -1.478, "band_gap_with_spin_orbit_eV": 0.0, "states_at_fermi_level_with_spin_orbit_per_eV_per_atom": 0.89, "dimensions_of_bonding": 3, "is_polar": false, "nearest_neighbours_Å": {"Pa–P": 2.8, "Ce–P": 2.92, "Ba–P": 3.24}, "neighbours": {"Ba1": "6 P (4 at 3.24 and 2 at 3.34 Å) [BaP₆ octahedron, angles 79 to 101°]", "Ba2": "6 P (2 at 3.24, 2 at 3.25 and 2 at 3.32 Å) [BaP₆ octahedron, angles 78 to 99°]", "Ce": "6 P at 2.92 Å [CeP₆ octahedron, angles 81 to 96°]", "Pa": "6 P at 2.80 Å [PaP₆ octahedron, angles 86 to 94°]", "P1": "1 Pa at 2.80 Å, 2 Ce at 2.92 Å and 3 Ba (2 at 3.25 and 1 at 3.34 Å)", "P2": "1 Pa at 2.80 Å, 2 Ce at 2.92 Å and 3 Ba (2 at 3.24 and 1 at 3.32 Å)"}, "lowest_mixture_of_other_formulas": [{"formula": "Ba2PaP3", "space_group": "C2/m", "share_of_atoms": 0.5, "formation_energy_eV_per_atom": -1.369, "structure_is_from": "Alexandria"}, {"formula": "CeP", "space_group": "Fm-3m", "share_of_atoms": 0.333, "formation_energy_eV_per_atom": -1.735, "structure_is_from": "the Materials Project"}, {"formula": "Ba5P4", "space_group": "Cmce", "share_of_atoms": 0.094, "formation_energy_eV_per_atom": -1.291, "structure_is_from": "the Materials Project"}, {"formula": "Ba3P4", "space_group": "Fdd2", "share_of_atoms": 0.073, "formation_energy_eV_per_atom": -1.186, "structure_is_from": "the Materials Project"}], "energy_above_that_mixture_meV_per_atom": 0}, "structure": {"cell": {"a": 7.396, "b": 12.808, "c": 7.684, "beta": 108.7}, "sites": [["Ba", "2a", 0, 0, 0], ["Ba", "4g", 0, 0.3309, 0], ["Ce", "4h", 0, 0.1663, 0.5], ["Pa", "2d", 0, 0.5, 0.5], ["P", "4i", 0.2484, 0, 0.7058], ["P", "8j", 0.2284, 0.3397, 0.7046]], "relaxed_in": "r²SCAN+rVV10", "before_relaxation": {"source": "a calculated one from the Alexandria database", "space_group": "C2/m", "cell": {"a": 7.413, "b": 12.839, "c": 7.692, "beta": 108.73}, "sites": [["Ba", "2a", 0, 0, 0], ["Ba", "4g", 0, 0.3313, 0], ["Ce", "4h", 0, 0.1664, 0.5], ["Pa", "2d", 0, 0.5, 0.5], ["P", "4i", 0.246, 0, 0.7026], ["P", "8j", 0.2281, 0.3391, 0.7016]]}}, "notes_on_the_results": {"notes": ["Through its 6 P, each Ba shares edges with 6 Ba, 4 Ce and 2 Pa, and corners with 4 Ce and 2 Pa. Through its 6 P, Ce shares edges with 6 Ba, 3 Ce and 3 Pa, and corners with 6 Ba. Through its 6 P, Pa shares edges with 6 Ba and 6 Ce, and corners with 6 Ba.", "The formation energy is relative to bcc Ba, fcc Ce, tetragonal Pa and black P (measured enthalpies usually start from red P or else from white P, which lies higher).", "The magnetic order is undecided, since the lowest states are too close to rank with confidence.", "Any gap is under 0.05 eV. Its Fermi level lies less than 0.1 eV above a gap of about 0.5 eV, with 1 electron between them for every 12 atoms. DFT can miss strong correlation in the 5f bands of protactinium, so the real states at the Fermi level may be quite different."]}, "run_times": {"relaxation_and_ground_state": ["The learned potential PET-MAD, first guess at the structure, which DFT may not use (12 atoms): 11 s on 4 vCPUs (AMD EPYC).", "r²SCAN+rVV10 single point (12 atoms, 3×3×3 k-mesh, spin-polarised): 29 s on 4 vCPUs (Intel Xeon).", "r²SCAN+rVV10 single point, 21 runs: from 9 s (12 atoms, 135 k-points, light settings) to 80 s (24 atoms, 80 k-points, spin-polarised, light settings) on 16 vCPUs, summing to 12 min.", "r²SCAN+rVV10 relaxation (12 atoms, 5×5×5 k-mesh, spin-polarised, 5 steps): 30 s on 16 vCPUs (Intel Xeon).", "r²SCAN+rVV10 single point with band energies, 3 runs (12 atoms, 294 k-points, spin-polarised): from 25 s (bands at 34 k-points) to 73 s (bands at 215 k-points) on 16 vCPUs, summing to 2.2 min.", "r²SCAN+rVV10 single point with density of states (12 atoms, 63 k-points, 504-point k-mesh for the density of states, spin-polarised): 26 s on 16 vCPUs (AMD EPYC).", "r²SCAN+rVV10+SOC single point with density of states (12 atoms, 63 k-points, 504-point k-mesh for the density of states): 87 s on 16 vCPUs (Intel Xeon).", "Together these used 4.6 vCPU-hours."]}}